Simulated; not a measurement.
{"series": "Mn in the voids of amorphous Ta–Si–N with about 2.5 to 3 Ta to each Si", "what_changes": "the share of N", "about": "These values are gathered from the members' own records, and the series may have further members that aren't given here. A pair of members is compared in the methods that have both. The methods disagree on it if two put it in opposite orders, each by more than any stated margin, and it's otherwise too close to tell if one is within that margin. Signs are counted likewise. A percentage is null where the mean size is within the margin. Agreement between methods doesn't show that they're right.", "quantities": [{"quantity": "the mean solution energy of an extra atom that was put into a void, against its element, in eV", "methods_and_checks": ["Plane-wave PAW DFT, on paths that a learned potential proposed, in cells of 100 to 120 atoms that learned potentials quenched. The other methods are single points on them, and PBEsol's and RPBE's are scaled to their own volumes. This missed its check. It rests on three loose measurements of Cu's activation energy, with a mark of 25% on average. The last probably includes the energy of solution, and our mean top over the element is 58% under it. We found no value that we could use for amorphous Ta–N, Ta–Si–N, Ti–Si–N, W–N or a carbide. In 32 scored cases in metallic glasses the same barrier was on average 53% off, and too low in all. So these single hops' barriers and rates shouldn't be taken for those of long-range diffusion. No solution energy was checked. Sites differ, so in nitrides and carbides a case's mean solution energy has a standard error of about 0.24 eV (34% of its typical size), and its mean barrier one of 0.23 eV (18%). In other hosts those are 0.16 eV (26%) and 0.18 eV (16%)."], "members": [{"member": "amorphous Ta₇₅Si₂₅"}, {"member": "amorphous Ta₅₀Si₂₀N₃₀"}, {"member": "amorphous Ta₃₆Si₁₄N₅₀"}]}, {"quantity": "the mean barrier of the lowest single hop that was found from where it came to rest, in eV", "methods_and_checks": ["Plane-wave PAW DFT, on paths that a learned potential proposed, in cells of 100 to 120 atoms that learned potentials quenched. The other methods are single points on them, and PBEsol's and RPBE's are scaled to their own volumes. This missed its check. It rests on three loose measurements of Cu's activation energy, with a mark of 25% on average. The last probably includes the energy of solution, and our mean top over the element is 58% under it. We found no value that we could use for amorphous Ta–N, Ta–Si–N, Ti–Si–N, W–N or a carbide. In 32 scored cases in metallic glasses the same barrier was on average 53% off, and too low in all. So these single hops' barriers and rates shouldn't be taken for those of long-range diffusion. No solution energy was checked. Sites differ, so in nitrides and carbides a case's mean solution energy has a standard error of about 0.24 eV (34% of its typical size), and its mean barrier one of 0.23 eV (18%). In other hosts those are 0.16 eV (26%) and 0.18 eV (16%)."], "members": [{"member": "amorphous Ta₇₅Si₂₅"}, {"member": "amorphous Ta₅₀Si₂₀N₃₀"}, {"member": "amorphous Ta₃₆Si₁₄N₅₀"}]}, {"quantity": "the mean energy at that hop's top, against the guest's element, in eV", "methods_and_checks": ["Plane-wave PAW DFT, on paths that a learned potential proposed, in cells of 100 to 120 atoms that learned potentials quenched. The other methods are single points on them, and PBEsol's and RPBE's are scaled to their own volumes. This missed its check. It rests on three loose measurements of Cu's activation energy, with a mark of 25% on average. The last probably includes the energy of solution, and our mean top over the element is 58% under it. We found no value that we could use for amorphous Ta–N, Ta–Si–N, Ti–Si–N, W–N or a carbide. In 32 scored cases in metallic glasses the same barrier was on average 53% off, and too low in all. So these single hops' barriers and rates shouldn't be taken for those of long-range diffusion. No solution energy was checked. Sites differ, so in nitrides and carbides a case's mean solution energy has a standard error of about 0.24 eV (34% of its typical size), and its mean barrier one of 0.23 eV (18%). In other hosts those are 0.16 eV (26%) and 0.18 eV (16%)."], "members": [{"member": "amorphous Ta₇₅Si₂₅"}, {"member": "amorphous Ta₅₀Si₂₀N₃₀"}, {"member": "amorphous Ta₃₆Si₁₄N₅₀"}]}]}